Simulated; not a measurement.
{"title": "Ligand exchange on a hydrogen-ended face, on Si(100)-(2×1), with one H on each dimer atom: Ni(acac)₂ binds at Si–H and loses acac as Hacac", "sort": "ligand exchange on a hydrogen-ended face", "process": "Steps of this sort occur in a precursor's half-cycle of atomic layer deposition. These molecules and this surface are one of many combinations that were calculated for comparison, and need not be a working process.", "equation": "Si–H* + Ni(acac)₂ → Si–Ni(acac)* + Hacac", "notation": "A star marks what is bound to the surface. acac is acetylacetonato.", "surface": "Si(100)-(2×1), with one H on each dimer atom", "molecules": ["Ni(acac)₂, bis(acetylacetonato)nickel", "Hacac, acetylacetone (enol)"], "series": [{"series": "on several surfaces: Ni(acac)₂ binds at X–H and loses acac as Hacac", "what_changes": "the surface", "here": "Si(100)-(2×1), with one H on each dimer atom"}, {"series": "on Si(100)-(2×1), with one H on each dimer atom: M(acac)₂ binds at Si–H and loses acac as Hacac", "what_changes": "the central atom M", "here": "Ni"}, {"series": "on Si(100)-(2×1), with one H on each dimer atom: NiL₂ binds at Si–H and loses L as HL", "what_changes": "the ligand L", "here": "acac"}], "method": {"slab": "The slab was cut from the bulk crystal, with 7 atomic layers and an H-capped back. The lowest 2 layers and their H are held. The cell has r²SCAN+rVV10's own lattice constants. This is the flat monohydride, whereas a wafer that was last cleaned in HF is rougher and richer in H. For this record DFT relaxed all but the 32 held atoms of the slab's 80 (Si₅₆H₂₄), in a periodic cell of 10.87 by 10.87 Å at 90° (1.18 nm²) that is 30 Å high.", "dft": "Plane-wave PAW DFT in our DFT code, with a cutoff of 540 eV (around which the plane waves fade out), a 2×2 mesh of k-points shifted from Γ by 0.5 and 0.5 of a step, Gaussian smearing of 0.01 eV and a dipole correction. Each gas is one molecule in a box, at the same cutoff. Structures were converged on r²SCAN+rVV10's own forces, to 0.03 eV/Å unless a doubt says otherwise, by our optimiser, in which a learned potential only chooses the next point. Each energy is then a single point with a search for lower electronic states, magnetic ones included. The values in HSE06-D3(BJ), rev-vdW-DF2 and RPBE are such single points on r²SCAN+rVV10's structures, and not those methods' own minima or saddles. RPBE has no dispersion term, so can put a state that dispersion binds, as it does a large adsorbed molecule, far too high.", "search": "Paths were searched with the potential PET-MAD (PET-MAD-S 1.6, learned from r²SCAN without spin), with D3(BJ) added. From 2 choices of reacting atoms it relaxed 224 poses with the bonds half made, tried to climb from 32 of them to saddles, and drove the bonds from 20 other starts, and found 39 paths, repeats included. A second learned potential made 156 further searches for saddles and relaxed 200 poses of the adsorbed gas. 4 of the lowest paths were then tried in DFT. The record gives one that runs downhill from the gas if there is one, and otherwise the lowest, preferring those without side reactions. Each saddle has a negative curvature in DFT, and was followed down on both sides. A lower path, or another reaction altogether, may exist. Any barrier between the gas and the path's start wasn't searched for in DFT.", "clusters": "A value “on a cluster” is the slab's in HSE06-D3(BJ), plus the named method's less HSE06-D3(BJ)'s on C10H30NiO4Si9, which is cut from each structure around the reacting atoms, with H on its 12 cut bonds. A gas is its own cluster. Those runs are our DFT code's, all-electron and scalar-relativistic, with the functionals in x2c-TZVPPall with added diffuse functions, and with no counterpoise correction. Whatever the cluster leaves out, such as most of a molecule's binding by dispersion, stays the hybrid's.", "zero_point_terms": "They are harmonic, from the vibrations of 13 atoms at and around the reacting bonds, with all the others held. Each is for r²SCAN+rVV10's own states, and needn't suit a method whose value is between others. None is given for a value whose free molecule isn't wholly among those atoms.", "warnings": "The optimiser's points go through the program's interface for dynamics, which can warn of a trajectory's energy whenever the search jumps to an unrelated structure. A real change of electronic state at a given structure shows against its single point, and is then listed as a doubt."}, "known_errors": ["This sort of step hasn't been checked against measurements. Where 17 of our saddles' energies from the gas were set against experiments, mostly for small molecules on silicon and metals, r²SCAN+rVV10 was off by 0.38 eV on average (70% of their mean size), and too low in 16. On the same structures the error was 0.30 eV (55%) in rev-vdW-DF2, 0.28 eV (51%) in RPBE.", "In 97 random steps of this kind, searched with one potential, a second search with twice the tries found a path more than 0.1 eV lower, or one with no barrier, in 16, where barriers averaged 0.9 eV. Three slower ones hadn't ended, and neither search can find a mechanism that wasn't among its routes.", "On our structures, mostly of non-metals, VASP's single points repeated 133 of r²SCAN+rVV10's barriers to 0.008 eV on average (1% of their mean size), and 159 reaction energies to 0.012 eV (1%). A finer k-mesh moved such values by under 0.01 eV on average (under 1%), and by 0.17 eV at most.", "Energies are electronic ones, extrapolated to no smearing, with no zero-point, thermal or entropy terms and no spin–orbit coupling. They hold for this slab and coverage, and the slab's size wasn't varied for this case."], "doubts": ["Some of these results are doubtful; see the notes after them."], "reacting_bonds": {"site_and_mechanism": "at a SiH bonded to three Si, with that group's own hydrogen", "bonds_to_form": ["H79–O98", "Ni81–Si55"], "bonds_to_break": ["Si55–H79"], "bonds_free_to_break_or_stay": ["Ni81–O98", "Ni81–O102"]}, "outcome": "Two saddles were found on the path. The path's largest rise is from the path's start to the products apart.", "values": [{"quantity": "barrier", "definition": "The energy of saddle 2 less that of the path's start. It's the path's largest rise from a minimum to a later saddle.", "eV": {"r²SCAN+rVV10": 1.14, "HSE06-D3(BJ)": 1.42, "rev-vdW-DF2": 1.04, "RPBE": 1.43, "ωB97M-V on a cluster": null}, "agreement": "The slab's 3 methods with dispersion span 0.38 eV, or 33% of r²SCAN+rVV10's value.", "zero_point_term_to_add_eV": {"r²SCAN+rVV10": -0.07}}, {"quantity": "saddle's energy from the gas", "definition": "The energy of saddle 2 less that of the reactants apart. It's negative where the saddle lies below the gas's level.", "eV": {"r²SCAN+rVV10": 0.46, "HSE06-D3(BJ)": 0.58, "rev-vdW-DF2": 0.38, "RPBE": 1.88, "ωB97M-V on a cluster": 0.82}, "agreement": "The slab's 3 methods with dispersion agree on the sign, and span 0.20 eV, or 43% of r²SCAN+rVV10's value. RPBE, without dispersion, has the same sign as r²SCAN+rVV10."}, {"quantity": "reverse barrier", "definition": "The energy of saddle 2 less that of the path's end. It's the largest such rise on the way back from the path's end.", "eV": {"r²SCAN+rVV10": 0.46, "HSE06-D3(BJ)": 0.59, "rev-vdW-DF2": 0.47, "RPBE": 0.64, "ωB97M-V on a cluster": null}, "agreement": "The slab's 3 methods with dispersion span 0.13 eV, or 28% of r²SCAN+rVV10's value.", "zero_point_term_to_add_eV": {"r²SCAN+rVV10": -0.14}}, {"quantity": "largest rise", "definition": "Each method's own largest rise from one state to a later one, between the reactants and the products, among the states that it calculated. In r²SCAN+rVV10 it's from the path's start to the products apart.", "eV": {"r²SCAN+rVV10": 1.42, "HSE06-D3(BJ)": 1.56, "rev-vdW-DF2": 1.14, "RPBE": 1.88, "ωB97M-V on a cluster": null}, "agreement": "The slab's 3 methods with dispersion span 0.42 eV, or 30% of r²SCAN+rVV10's value."}, {"quantity": "adsorption energy", "definition": "The energy of the path's start less that of the reactants apart. It's negative where the gas binds, before it reacts. Only places near the reacting sites were searched.", "eV": {"r²SCAN+rVV10": -0.67, "HSE06-D3(BJ)": -0.84, "rev-vdW-DF2": -0.66, "RPBE": 0.45, "ωB97M-V on a cluster": null}, "agreement": "The slab's 3 methods with dispersion agree on the sign, and span 0.18 eV, or 27% of r²SCAN+rVV10's value. RPBE, without dispersion, has the opposite sign to r²SCAN+rVV10."}, {"quantity": "reaction energy", "definition": "The energy of the products apart less that of the reactants apart. It's negative where the step releases energy. The surface after was relaxed from this path's end, and may not be in its lowest form.", "eV": {"r²SCAN+rVV10": 0.75, "HSE06-D3(BJ)": 0.73, "rev-vdW-DF2": 0.47, "RPBE": 1.01, "ωB97M-V on a cluster": null}, "agreement": "The slab's 3 methods with dispersion agree on the sign, and span 0.28 eV, or 37% of r²SCAN+rVV10's value. RPBE, without dispersion, has the same sign as r²SCAN+rVV10."}, {"quantity": "reaction energy before anything leaves", "definition": "The energy of the path's end less that of the reactants apart.", "eV": {"r²SCAN+rVV10": 0.0, "HSE06-D3(BJ)": -0.01, "rev-vdW-DF2": -0.09, "RPBE": 1.23, "ωB97M-V on a cluster": null}, "agreement": "The slab's 3 methods with dispersion span 0.09 eV."}, {"quantity": "desorption energy of what leaves", "definition": "The energy of the products apart less that of the path's end. It includes the surface's relaxation afterwards, and no barrier to it was searched for.", "eV": {"r²SCAN+rVV10": 0.74, "HSE06-D3(BJ)": 0.74, "rev-vdW-DF2": 0.56, "RPBE": -0.22, "ωB97M-V on a cluster": null}, "agreement": "The slab's 3 methods with dispersion agree on the sign, and span 0.18 eV, or 24% of r²SCAN+rVV10's value. RPBE, without dispersion, has the opposite sign to r²SCAN+rVV10."}], "rate_constants": {"about": "log₁₀ of rates in s⁻¹ over one saddle at one site, by harmonic transition-state theory. Each takes its method's energies, and r²SCAN+rVV10's quantum vibrations of the atoms that the zero-point terms cover, with those under 50 cm⁻¹ raised to that. The spread is that of the methods with dispersion. It isn't the whole error, since tunnelling, other paths, anharmonic motion and the other atoms' entropy are left out. None is given where a barrier is too low for the theory, or from a molecule that the method binds by under 3kT. They haven't been checked against measurements, and aren't rates of growth or etching.", "tables": [{"of": "From the path's start over saddle 2. The molecule can desorb instead, so this doesn't rank gases by how readily they react. The products lie above this saddle, so the whole step can be far slower.", "rates": [{"celsius": 100, "log10_per_second": {"r²SCAN+rVV10": -1.8, "HSE06-D3(BJ)": -5.6, "rev-vdW-DF2": -0.6, "RPBE": null}, "spread_in_decades": 5.0}, {"celsius": 200, "log10_per_second": {"r²SCAN+rVV10": 1.3, "HSE06-D3(BJ)": -1.7, "rev-vdW-DF2": 2.3, "RPBE": null}, "spread_in_decades": 4.0}, {"celsius": 300, "log10_per_second": {"r²SCAN+rVV10": 3.3, "HSE06-D3(BJ)": 0.8, "rev-vdW-DF2": 4.1, "RPBE": null}, "spread_in_decades": 3.3}, {"celsius": 400, "log10_per_second": {"r²SCAN+rVV10": 4.7, "HSE06-D3(BJ)": 2.6, "rev-vdW-DF2": 5.4, "RPBE": null}, "spread_in_decades": 2.8}]}, {"of": "Backwards from the path's end over saddle 2. The molecule can desorb instead, so this doesn't rank gases by how readily they react.", "rates": [{"celsius": 100, "log10_per_second": {"r²SCAN+rVV10": 8.4, "HSE06-D3(BJ)": 6.6, "rev-vdW-DF2": 8.2, "RPBE": null}, "spread_in_decades": 1.8}, {"celsius": 200, "log10_per_second": {"r²SCAN+rVV10": 9.3, "HSE06-D3(BJ)": 7.9, "rev-vdW-DF2": 9.2, "RPBE": null}, "spread_in_decades": 1.4}, {"celsius": 300, "log10_per_second": {"r²SCAN+rVV10": 10.0, "HSE06-D3(BJ)": 8.8, "rev-vdW-DF2": 9.9, "RPBE": null}, "spread_in_decades": 1.2}, {"celsius": 400, "log10_per_second": {"r²SCAN+rVV10": 10.4, "HSE06-D3(BJ)": 9.4, "rev-vdW-DF2": 10.3, "RPBE": null}, "spread_in_decades": 1.0}]}]}, "notes": ["A separate search over sites and conformers found no product of this equation alone that lies more than 0.05 eV below this path's.", "HSE06-D3(BJ)'s values, and those on a cluster that build on them, are less sure, since the program warned of the path's start, the path's end and the surface after the step (dispersion reference change).", "In HSE06-D3(BJ) the atoms' moments differ much from r²SCAN+rVV10's in saddle 1.", "ωB97M-V on a cluster gave no energy for the path's start, saddle 1, the path's end and the surface after the step. The program warned that its cluster's electronic state or energy is doubtful."], "states": {"about": "All of these are r²SCAN+rVV10's, unless a key names another method. An atom's number is its place in the cell, and a bonded neighbour is any atom within about 1.3 times the sum of the covalent radii, which at a saddle can be a mere contact. Energies count from the surface before the step, with any arriving gas far away. An imaginary wavenumber is from DFT's curvature along a direction that the optimiser's model gave, so its size is a lower limit. Stiff vibrations are the harmonic ones above 1300 cm⁻¹, of the atoms around the reacting bonds alone. Bader's charges are left out where their basins were doubtful, and on a slab with covalent bonds between like atoms, where their signs can mislead. Löwdin's are on another scale, and are too positive by the electrons that their orbitals miss, as their mean shows. A slab's gap and edges are those of the whole thin slab at its k-points, surface states and underside included, so they aren't the material's own. Those points omit Γ, so they can overstate even the slab's gap, and serve only to compare states. Where a molecule has no bound empty level, its LUMO is a state of its box. The dipole is the whole cell's, and is positive where its positive end is on top.", "in_order": [{"state": "the surface before the step", "is": "a minimum", "lengths_Å": {"Si55–H79": 1.49}, "stiff_vibrations_per_cm": [2154, 2161], "bonded_neighbours_Å": {"Si55": "H79 1.49, Si42 2.36, Si47 2.36, Si54 2.41", "H79": "Si55 1.49"}, "loewdin_charges_e": {"Si55": 0.15, "H79": -0.04, "mean of all atoms": 0.04}, "gap_eV": {"r²SCAN+rVV10": 1.69, "HSE06-D3(BJ)": 2.12}, "band_edges_from_the_vacuum_eV": {"r²SCAN+rVV10": {"highest_filled": -5.24, "lowest_empty": -3.56}, "HSE06-D3(BJ)": {"highest_filled": -5.49, "lowest_empty": -3.37}}, "dipole_e_Å": 0.04}, {"state": "the arriving gas", "is": "a molecule of NiC₁₀H₁₄O₄", "lengths_Å": {"Ni81–O98": 1.83, "Ni81–O102": 1.83}, "stiff_vibrations_per_cm": [1433, 1539], "bonded_neighbours_Å": {"Ni81": "O88 1.83, O98 1.83, O102 1.83, O84 1.83", "O98": "C97 1.27, Ni81 1.83", "O102": "C100 1.27, Ni81 1.83"}, "loewdin_charges_e": {"Ni81": 1.0, "O98": -0.46, "O102": -0.46, "mean of all atoms": 0.04}, "homo_lumo_gap_eV": {"r²SCAN+rVV10": 2.27, "HSE06-D3(BJ)": 4.26}}, {"state": "the path's start", "is": "a minimum", "energy_eV": -0.67, "lengths_Å": {"H79–O98": 3.08, "Ni81–Si55": 3.77, "Si55–H79": 1.5, "Ni81–O98": 1.83, "Ni81–O102": 1.83}, "stiff_vibrations_per_cm": [1428, 1532, 2041, 2175], "bonded_neighbours_Å": {"Si55": "H79 1.50, Si47 2.36, Si42 2.36, Si54 2.41", "H79": "Si55 1.50", "Ni81": "O98 1.83, O102 1.83, O88 1.83, O84 1.83", "O98": "C97 1.27, Ni81 1.83", "O102": "C100 1.27, Ni81 1.83"}, "loewdin_charges_e": {"Si55": 0.16, "H79": -0.07, "Ni81": 1.02, "O98": -0.46, "O102": -0.46, "mean of all atoms": 0.04}, "gap_eV": {"r²SCAN+rVV10": 1.49, "HSE06-D3(BJ)": 2.11}, "dipole_e_Å": 0.22}, {"state": "saddle 1", "is": "a saddle", "energy_eV": 0.14, "lengths_Å": {"H79–O98": 2.53, "Ni81–Si55": 2.54, "Si55–H79": 1.6, "Ni81–O98": 1.99, "Ni81–O102": 1.84}, "angles_deg": {"Si55–H79–O98": 155, "Ni81–O98–H79": 40, "H79–Si55–Ni81": 38, "O98–Ni81–Si55": 125, "O102–Ni81–Si55": 94}, "imaginary_wavenumber_per_cm": 80, "stiff_vibrations_per_cm": [1328, 1422, 1505, 1558, 2169], "bonded_neighbours_Å": {"Si55": "H79 1.60, Si47 2.35, Si42 2.36, Si54 2.43, Ni81 2.54", "H79": "Si55 1.60, Ni81 1.61", "Ni81": "H79 1.61, O102 1.84, O88 1.84, O84 1.92, O98 1.99, Si55 2.54", "O98": "C97 1.26, Ni81 1.99", "O102": "C100 1.28, Ni81 1.84"}, "loewdin_charges_e": {"Si55": 0.1, "H79": -0.1, "Ni81": 1.13, "O98": -0.48, "O102": -0.46, "mean of all atoms": 0.04}, "gap_eV": {"r²SCAN+rVV10": 1.43, "HSE06-D3(BJ)": 2.09}, "dipole_e_Å": 0.47}, {"state": "intermediate 1", "is": "a minimum", "energy_eV": 0.0, "lengths_Å": {"H79–O98": 2.78, "Ni81–Si55": 2.28, "Si55–H79": 1.83, "Ni81–O98": 2.03, "Ni81–O102": 1.86}, "other_bonds_since_the_reactants": "H79–Ni81 formed"}, {"state": "saddle 2", "is": "a saddle", "energy_eV": 0.46, "lengths_Å": {"H79–O98": 1.5, "Ni81–Si55": 2.25, "Si55–H79": 1.91, "Ni81–O98": 2.8, "Ni81–O102": 1.86}, "angles_deg": {"Si55–H79–O98": 147, "Ni81–O98–H79": 24, "H79–Si55–Ni81": 43, "O98–Ni81–Si55": 80, "O102–Ni81–Si55": 93}, "imaginary_wavenumber_per_cm": 651, "stiff_vibrations_per_cm": [1343, 1455, 1571, 2161], "bonded_neighbours_Å": {"Si55": "Ni81 2.25, Si47 2.36, Si42 2.37, Si54 2.42", "H79": "Ni81 1.56", "Ni81": "H79 1.56, O88 1.83, O102 1.86, O84 1.89, Si55 2.25", "O98": "C97 1.26", "O102": "C100 1.29, Ni81 1.86"}, "loewdin_charges_e": {"Si55": 0.09, "H79": 0.09, "Ni81": 0.94, "O98": -0.42, "O102": -0.48, "mean of all atoms": 0.04}, "gap_eV": {"r²SCAN+rVV10": 1.47, "HSE06-D3(BJ)": 2.07}, "dipole_e_Å": 0.73}, {"state": "the path's end", "is": "a minimum", "energy_eV": 0.0, "lengths_Å": {"H79–O98": 1.0, "Ni81–Si55": 2.26, "Si55–H79": 2.74, "Ni81–O98": 2.89, "Ni81–O102": 1.86}, "stiff_vibrations_per_cm": [1354, 1400, 1528, 2158, 3060], "bonded_neighbours_Å": {"Si55": "Ni81 2.26, Si47 2.38, Si42 2.38, Si54 2.42", "H79": "O98 1.00", "Ni81": "O88 1.82, O102 1.86, O84 1.92, Si55 2.26", "O98": "H79 1.00, C97 1.32", "O102": "C100 1.26, Ni81 1.86"}, "loewdin_charges_e": {"Si55": -0.07, "H79": 0.35, "Ni81": 0.81, "O98": -0.39, "O102": -0.44, "mean of all atoms": 0.04}, "gap_eV": {"r²SCAN+rVV10": 1.53, "HSE06-D3(BJ)": 2.08}, "dipole_e_Å": 0.94}, {"state": "the surface after the step", "is": "a minimum", "lengths_Å": {"Ni81–Si55": 2.11}, "stiff_vibrations_per_cm": [2150], "bonded_neighbours_Å": {"Si55": "Ni81 2.11, Si42 2.33, Si54 2.40, Si47 2.44", "Ni81": "O88 1.84, O84 1.90, Si55 2.11, Si47 2.37"}, "loewdin_charges_e": {"Si55": 0.02, "Ni81": 0.74, "mean of all atoms": 0.04}, "gap_eV": {"r²SCAN+rVV10": 1.06, "HSE06-D3(BJ)": 1.63}, "band_edges_from_the_vacuum_eV": {"r²SCAN+rVV10": {"highest_filled": -4.58, "lowest_empty": -3.52}, "HSE06-D3(BJ)": {"highest_filled": -4.93, "lowest_empty": -3.3}}, "dipole_e_Å": 0.34, "other_bonds_since_the_reactants": "Si47–Ni81 formed"}, {"state": "the leaving gas", "is": "a molecule of C₅H₈O₂", "lengths_Å": {"H79–O98": 1.04}, "stiff_vibrations_per_cm": [1330, 1546, 1638, 2478], "bonded_neighbours_Å": {"H79": "O98 1.04", "O98": "H79 1.04, C97 1.31", "O102": "C100 1.25"}, "loewdin_charges_e": {"H79": 0.4, "O98": -0.42, "O102": -0.44, "mean of all atoms": 0.04}, "homo_lumo_gap_eV": {"r²SCAN+rVV10": 4.02, "HSE06-D3(BJ)": 4.88}}]}, "structures": {"about": "Positions in Å of the reacting groups and the atoms that hold them, with the vacuum along +z. The slab is periodic in its plane, so two bonded atoms may be printed a cell apart. The minima and saddles are r²SCAN+rVV10's.", "the path's start": "Si42 6.88 9.44 13.73; Si47 9.59 12.15 13.74; Si54 10.36 8.66 14.94; Si55 8.66 10.37 14.97; H79 8.28 10.76 16.37; Ni81 8.45 11.33 18.61; C82 11.97 9.20 18.81; C83 10.49 9.46 18.82; O84 10.16 10.66 18.56; C85 9.59 8.42 19.10; C86 8.21 8.61 19.09; C87 7.29 7.45 19.31; O88 7.63 9.72 18.88; H89 12.38 9.50 17.85; H90 12.20 8.15 19.00; H91 12.44 9.83 19.57; H92 9.99 7.44 19.31; H93 6.41 7.77 19.86; H94 7.78 6.64 19.85; H95 6.95 7.07 18.34; C96 4.99 13.52 19.02; C97 6.45 13.25 18.76; O98 6.76 12.01 18.74; C99 7.35 14.30 18.60; C100 8.71 14.09 18.43; C101 9.65 15.26 18.30; O102 9.28 12.95 18.39; H103 4.80 13.40 20.09; H104 4.71 14.53 18.73; H105 4.38 12.79 18.49; H106 6.97 15.32 18.63; H107 10.44 15.17 19.05; H108 10.13 15.24 17.32; H109 9.14 16.21 18.41", "saddle 1": "Si42 6.89 9.44 13.71; Si47 9.59 12.17 13.77; Si54 10.33 8.67 14.98; Si55 8.63 10.40 14.99; H79 7.66 10.94 16.14; Ni81 8.49 10.73 17.51; C82 11.89 9.12 19.38; C83 10.47 9.26 18.90; O84 10.21 10.32 18.26; C85 9.54 8.24 19.15; C86 8.29 8.18 18.53; C87 7.32 7.09 18.89; O88 7.86 9.00 17.65; H89 12.52 8.91 18.51; H90 12.00 8.32 20.10; H91 12.23 10.07 19.81; H92 9.82 7.43 19.81; H93 6.42 7.56 19.29; H94 7.73 6.40 19.62; H95 7.02 6.55 17.99; C96 5.16 12.53 19.47; C97 6.52 12.37 18.85; O98 6.84 11.19 18.52; C99 7.33 13.50 18.66; C100 8.57 13.47 18.03; C101 9.42 14.70 18.02; O102 9.11 12.46 17.45; H103 4.98 11.72 20.19; H104 5.03 13.50 19.95; H105 4.40 12.43 18.68; H106 6.98 14.45 19.04; H107 10.36 14.49 18.53; H108 9.67 14.98 17.00; H109 8.92 15.54 18.51", "saddle 2": "Si42 6.88 9.44 13.75; Si47 9.58 12.16 13.76; Si54 10.40 8.64 14.91; Si55 8.68 10.34 14.98; H79 7.45 10.72 16.39; Ni81 8.79 10.80 17.18; C82 11.65 11.03 20.19; C83 10.60 10.44 19.30; O84 10.00 11.27 18.55; C85 10.34 9.07 19.32; C86 9.39 8.45 18.52; C87 9.15 6.98 18.64; O88 8.70 9.02 17.61; H89 12.43 11.48 19.57; H90 12.11 10.29 20.85; H91 11.21 11.83 20.79; H92 10.89 8.45 20.02; H93 8.08 6.77 18.55; H94 9.54 6.57 19.57; H95 9.64 6.47 17.81; C96 4.52 11.41 18.53; C97 5.83 11.64 17.83; O98 6.03 11.00 16.77; C99 6.68 12.64 18.38; C100 7.86 13.15 17.86; C101 8.44 14.41 18.42; O102 8.56 12.62 16.91; H103 4.18 10.39 18.34; H104 4.58 11.60 19.60; H105 3.77 12.08 18.10; H106 6.28 13.16 19.25; H107 9.27 14.13 19.08; H108 8.87 14.99 17.60; H109 7.72 15.00 18.97", "the path's end": "Si42 6.90 9.45 13.77; Si47 9.56 12.13 13.78; Si54 10.40 8.65 14.92; Si55 8.68 10.34 15.08; H79 6.60 10.90 16.77; Ni81 8.55 10.71 17.30; C82 9.71 11.03 21.33; C83 9.36 10.40 20.01; O84 8.96 11.20 19.11; C85 9.47 9.02 19.84; C86 9.13 8.36 18.66; C87 9.21 6.87 18.59; O88 8.74 8.92 17.57; H89 10.45 11.82 21.16; H90 10.11 10.31 22.04; H91 8.82 11.50 21.75; H92 9.81 8.42 20.67; H93 8.21 6.47 18.38; H94 9.59 6.43 19.51; H95 9.84 6.57 17.75; C96 4.18 11.37 18.86; C97 5.48 11.63 18.18; O98 5.67 10.84 17.13; C99 6.30 12.65 18.58; C100 7.48 13.14 17.93; C101 7.93 14.52 18.29; O102 8.18 12.52 17.09; H103 4.08 10.30 19.05; H104 4.10 11.92 19.78; H105 3.36 11.64 18.19; H106 5.93 13.25 19.39; H107 8.27 14.50 19.33; H108 8.75 14.82 17.65; H109 7.11 15.23 18.23"}, "notes_on_the_results": {"doubts": ["In saddle 2 the molecule comes within 2.5 Å of its periodic image, so the values are those of a crowded layer.", "The single point of saddle 1 has a force of 0.28 eV/Å, where the run that made its structure had 0.03."]}, "run_times": ["search for the step's paths with the learned potential PET-MAD and D3(BJ) (109 atoms): 7,625 s on 16 vCPUs (AMD EPYC).", "first guesses at the step's saddles with the learned potential PET-MAD and D3(BJ) (109 atoms): 487 s on 16 vCPUs (AMD EPYC).", "searches for saddles and their ends with a learned potential, and not DFT, 3 runs (109 atoms): 19 to 227 s each on one shared H100.", "turning groups about their bonds, with no energies: 2 s on 4 vCPUs (AMD EPYC).", "relaxations with a learned potential, and not DFT, 2 runs (94 to 109 atoms): 29 to 30 s each on one shared H100.", "checks of the proposed structures with the learned potential PET-MAD and D3(BJ), 2 runs (109 atoms): 124 to 452 s each on 8 vCPUs (AMD EPYC).", "r²SCAN+rVV10 relaxation in our DFT code, with the learned potential PET-MAD choosing the steps, 11 runs (80 to 109 atoms): 62 to 766 s each on 16 vCPUs (AMD EPYC, Intel Xeon).", "r²SCAN+rVV10 single point in our DFT code, with a search for lower electronic states, 14 runs (80 to 109 atoms): 63 to 446 s each on 16 vCPUs (AMD EPYC, Intel Xeon).", "r²SCAN+rVV10 relaxation of a molecule in our DFT code, with the learned potential PET-MAD choosing the steps (29 atoms): 91 s on 16 vCPUs (Intel Xeon).", "r²SCAN+rVV10 single point of a molecule in our DFT code, with a search for lower electronic states (29 atoms): 116 s on 16 vCPUs (AMD EPYC).", "r²SCAN+rVV10 search for saddles and their ends in our DFT code, with the learned potential PET-MAD choosing the steps (109 atoms): 2,873 s on 16 vCPUs (AMD EPYC).", "search for the lowest product with the learned potential PET-MAD and D3(BJ) (109 atoms): 613 s on 16 vCPUs (AMD EPYC).", "r²SCAN+rVV10 relaxation of a molecule in our DFT code, with the learned potential PET-MAD choosing the steps, 2 runs (15 atoms): 30 to 33 s each on 8 vCPUs (AMD EPYC).", "r²SCAN+rVV10 single point of a molecule in our DFT code, with a search for lower electronic states, 2 runs (15 atoms): 29 to 40 s each on 8 vCPUs (AMD EPYC).", "rev-vdW-DF2 single point of a molecule in our DFT code, with a search for lower electronic states (29 atoms): 56 s on 16 vCPUs (Intel Xeon).", "RPBE single point of a molecule in our DFT code, with a search for lower electronic states (29 atoms): 34 s on 16 vCPUs (Intel Xeon).", "HSE06-D3(BJ) single point of a molecule in our DFT code, with a search for lower electronic states (29 atoms): 30 s on one H100.", "rev-vdW-DF2 single point of a molecule in our DFT code, with a search for lower electronic states (15 atoms): 24 s on 8 vCPUs (AMD EPYC).", "RPBE single point of a molecule in our DFT code, with a search for lower electronic states (15 atoms): 15 s on 8 vCPUs (AMD EPYC 9755).", "HSE06-D3(BJ) single point of a molecule in our DFT code, with a search for lower electronic states (15 atoms): 56 s on 8 vCPUs (AMD EPYC 9755).", "rev-vdW-DF2 single point in our DFT code, with a search for lower electronic states (80 atoms): 54 s on 16 vCPUs (AMD EPYC).", "RPBE single point in our DFT code, with a search for lower electronic states (80 atoms): 43 s on 16 vCPUs (AMD EPYC).", "HSE06-D3(BJ) single point in our DFT code, with a search for lower electronic states (80 atoms): 15 s on one H200.", "rev-vdW-DF2 single points on 5 structures in our DFT code, with a search for lower electronic states (109 atoms): 755 s on 16 vCPUs (Intel Xeon).", "RPBE single points on 5 structures in our DFT code, with a search for lower electronic states (109 atoms): 739 s on 16 vCPUs (Intel Xeon).", "HSE06-D3(BJ) single points on 5 structures in our DFT code, with a search for lower electronic states (109 atoms): 179 s on one H100.", "r²SCAN+rVV10 force constants by finite differences in our DFT code, 7 runs (29 to 109 atoms): 289 to 1,407 s each on 16 vCPUs (AMD EPYC, Intel Xeon).", "r²SCAN+rVV10 force constants by finite differences in our DFT code (15 atoms): 271 s on 8 vCPUs (AMD EPYC 9755).", "single points of a molecule or a capped cluster in HSE06-D3(BJ), ωB97M-V, r²SCAN+rVV10, in a triple-zeta basis, in our DFT code, 3 runs (15 to 29 atoms): 8 to 210 s each on 8 vCPUs (AMD EPYC, AMD EPYC 9755).", "single points of a molecule or a capped cluster in HSE06-D3(BJ), ωB97M-V, r²SCAN+rVV10, in a triple-zeta basis, in our DFT code, 3 runs (54 atoms): 217 to 371 s each on 16 vCPUs (AMD EPYC, Intel Xeon, Intel Xeon 6975P-C)."]}